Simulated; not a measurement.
{"formula": "Rb3DyTm2Te6", "space_group": "C2/m", "property": "refractive index and optical absorption", "method": {"name": "r²SCAN+rVV10 by independent particles, moved to HSE06's gap, without excitons, local fields, phonons or spin–orbit coupling", "program": "our DFT code", "known_error": "We have no test with 4f electrons held in the core, and in our tests on 54 other crystals with direct gaps over 1.2 eV, it missed the refractive index measured below the gap by 3% on average."}, "notes": ["If p, d or f levels of Te form a band edge, spin–orbit coupling mixes them, which can brighten a weak or forbidden transition, though not one that parity forbids. The 4f electrons of Dy and Tm are held in the core, so every transition from or to them is missing, and the real crystal can absorb light below these onsets.", "Spin–orbit coupling, which is left out, may lower the onsets.", "The onsets share the error of HSE06's gap. In our tests on six semiconductors with 4f electrons in the core, HSE06's gap was narrower than the measured one, mostly an edge of absorption, by 0.35 eV on average and by up to 0.6.", "Coordinates of k are in the reciprocal axes of the conventional cell.", "The remaining notes are on the crystal's structure and ground state.", "Dy and Tm are calculated as trivalent, with their 4f electrons held in the core, so those moments and levels are left out. Their PAW files are pslibrary's, regenerated with an added f projector that was set by agreement with VASP.", "Tm's empty 4f level may really lie below the conduction band, and narrow the gap.", "The ground state leaves out spin–orbit coupling, which may narrow its gap.", "The gap in r²SCAN+rVV10 is typically 20 to 30% too narrow, by our tests."], "structure": {"cell": {"a": 7.698, "b": 13.333, "c": 8.81, "beta": 106.93}, "sites": [["Rb", "2a", 0, 0, 0], ["Rb", "4g", 0, 0.3344, 0], ["Dy", "2d", 0, 0.5, 0.5], ["Tm", "4h", 0, 0.1668, 0.5], ["Te", "4i", 0.2302, 0, 0.6995], ["Te", "8j", 0.2348, 0.3319, 0.7]], "relaxed_in": "r²SCAN+rVV10", "starting_structure": "a calculated one from the Alexandria database"}, "values": {"refractive_index_at_long_wavelengths": 2.46, "electronic_permittivity": 6.06, "refractive_index_at_589_nm": 2.73, "refractive_index_at_589_nm_by_polarisation": {"perpendicular to the ab plane": 2.56, "along a": 2.81, "along b": 2.81}, "birefringence_at_long_wavelengths": 0.144, "birefringence_at_589_nm": 0.251, "abbe_number": null, "onset_of_direct_absorption_at_1_per_μm_eV": 2.99, "onset_above_band_gap_eV": 1.01, "onset_of_direct_absorption_at_10_per_μm_eV": 3.04, "direct_absorption_at_589_nm_per_μm": 0, "efficiency_of_an_ideal_solar_cell_0.5_μm_thick_by_direct_absorption_percent": 3.0}, "ground_state": {"method": "r²SCAN+rVV10", "program": "our DFT code", "energy_above_hull_meV_per_atom": 0, "magnetic_order_without_4f_moments": "none"}, "notes_on_the_results": {"notes": ["Every transition is moved up by 0.41 eV, which makes the least direct gap 2.68 eV, as in HSE06. The band gap in HSE06 is 1.97 eV, and without phonons nothing is absorbed between the two.", "The transition across r²SCAN+rVV10's least direct gap, at a point near k = (0, 0.84, 0), is forbidden or nearly so: its Kane energy 2|p|²/m is under 0.01 eV. The first transition at that point whose mean Kane energy is 1 eV or more lies 0.53 eV higher.", "Direct absorption that is under 1 per μm, but can still matter in a thick piece, begins at the least direct gap of 2.68 eV.", "The polarisations' onsets lie close together: their spread, from where one reaches 1 per μm to where all do, is 0.01 eV.", "Up to 10 eV, the mean ε₂, smoothed by 0.1 eV, has peaks of 11 at 3.3 eV, 8.7 at 5.5 eV and 8.9 at 6.5 eV.", "The mean index rises by 0.2968 from 656 to 486 nm, for an Abbe number of 5.8, which doesn't count, since the crystal absorbs at or near those wavelengths.", "Sunlight (AM1.5G) offers 15.2 mA/cm² above the band gap of 1.97 eV, of which a film 500 nm thick on a mirror, with no reflection at its front, absorbs 2.0 by direct transitions. With only the radiative loss of a perfect absorber with that gap, a film's efficiency would be 3.0%. With so indirect a gap a real film also absorbs with a phonon's help, as silicon does, and could be far more efficient."]}, "run_times": {"this_property": ["Our DFT code, HSE06 single point with band energies (12 atoms, 3×3×3 k-mesh, bands at 6 k-points): 4.7 min on 16 vCPUs (Intel Xeon).", "Our DFT code, r²SCAN+rVV10 single point with independent-particle optics (12 atoms, 45 k-points, 167 bands, k·p interpolation between the k-points): 4.1 min on 4 vCPUs (Intel Xeon).", "Our DFT code, r²SCAN+rVV10 single point with independent-particle optics (12 atoms, 45 k-points, 1 k-point for the optics, 40 empty bands): 85 s on 4 vCPUs (Intel Xeon).", "Together these used 98 vCPU-minutes."]}}